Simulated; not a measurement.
{"formula": "K2NaAgF6", "space_group": "Fm-3m", "property": "relaxed structure and formation energy", "method": {"name": "r²SCAN", "program": "dft", "known_error": "On oxides and halides in our tests, it missed measured formation enthalpies by 0.07 eV per atom and volumes by 1% on average. Its competing phases and elements may have used any of our builds. Put on one zero, their energies agreed within 0.13 meV per atom in nine of ten, but about one magnetic run in fifty ended in another state."}, "notes": ["A learned potential took the relaxation's first steps, and DFT finished it. No distortion of lower symmetry was looked for, except any that an order of spins or orbitals brings, so the crystal may be unstable against one.", "In our tests the cohesive energies of 22 transition metals missed by 0.4 eV per atom on average, and a compound carries its elements' errors in proportion.", "The formation energy is relative to bcc K, bcc Na, fcc Ag and F₂ molecules.", "Our list of phases has no other structure of this formula, so none was compared.", "Its gap is called direct or indirect in the zone of the magnetic cell, which is twice as large as the crystal's primitive cell and folds its bands.", "r²SCAN can choose the wrong magnetic order, or give one to a crystal that really has none."], "caution": "Some of these results are doubtful; see the notes after them.", "structure": {"cell": {"a": 8.495}, "sites": [["K", "8c", 0.25, 0.25, 0.25], ["Na", "4a", 0, 0, 0], ["Ag", "4b", 0.5, 0.5, 0.5], ["F", "24e", 0.2575, 0, 0]], "relaxed_in": "r²SCAN", "before_relaxation": {"source": "a calculated one from the Open Quantum Materials Database", "space_group": "Fm-3m", "cell": {"a": 8.262}, "sites": [["K", "8c", 0.25, 0.25, 0.25], ["Na", "4a", 0, 0, 0], ["Ag", "4b", 0.5, 0.5, 0.5], ["F", "24e", 0.2519, 0, 0]]}}, "values": {"formation_energy_eV_per_atom": -2.347, "energy_above_hull_meV_per_atom": 0, "cohesive_energy_eV_per_atom": 3.44, "band_gap_eV": 1.3, "gap_is_direct": false, "least_direct_gap_eV": 1.34, "density_g_per_cm3": 3.5, "volume_Å3_per_atom": 15.33, "magnetic_order": "antiferromagnetic", "kind_of_order_is_decided_in_this_method": true, "net_moment_μB_per_formula_unit": 0.0, "dimensions_of_bonding": 3, "is_polar": false, "nearest_neighbours_Å": {"Ag–F": 2.06, "Na–F": 2.19, "K–F": 3.0}, "neighbours": {"K": "12 F at 3.00 Å [KF₁₂ cuboctahedron]", "Na": "6 F at 2.19 Å [NaF₆ octahedron]", "Ag": "6 F at 2.06 Å [AgF₆ octahedron]", "F": "1 Ag at 2.06 Å, 1 Na at 2.19 Å and 4 K at 3.00 Å"}, "shortest_distances_of_other_pairs_Å": {"K–Na": 3.68, "K–Ag": 3.68}, "lowest_mixture_of_other_formulas": [{"formula": "K3AgF6", "space_group": "P2_1/c", "share_of_atoms": 0.5, "formation_energy_eV_per_atom": -2.34, "structure_is_from": "Alexandria"}, {"formula": "KAgF4", "space_group": "I4/mcm", "share_of_atoms": 0.3, "formation_energy_eV_per_atom": -1.927, "structure_is_from": "the Materials Project"}, {"formula": "NaF", "space_group": "Fm-3m", "share_of_atoms": 0.2, "formation_energy_eV_per_atom": -2.951, "structure_is_from": "the Materials Project"}], "energy_above_that_mixture_meV_per_atom": -9}, "notes_on_the_results": {"notes": ["The hull is built from a list of measured and predicted phases of these elements, in the same method. Most of those were relaxed by a learned potential and then loosely by DFT, which in a few left the potential's cell as it was. Where a further search of such a phase's structure and magnetic order ended lower and lowers the hull, that result counts.", "Through its 6 F, Na shares corners with 6 Ag. Through its 6 F, Ag shares corners with 6 Na. That count leaves out K.", "The relaxed crystal is itself among the listed phases, one from our own calculations.", "Without a U, the gap in r²SCAN of a compound with moments on an open d shell can be several times too narrow."]}, "run_times": {"relaxation_and_ground_state": ["The learned potential PET-MAD, first guess at the structure, which DFT may not use (10 atoms): 12 s on 4 vCPUs (AMD EPYC).", "r²SCAN single point, 7 runs: from 4 s (10 atoms, 4×4×4 k-mesh, spin-polarised) to 22 s (20 atoms, 108 k-points, spin-polarised) on 4 vCPUs (AMD EPYC), summing to 62 s.", "r²SCAN relaxation (10 atoms, 4×4×4 k-mesh, spin-polarised, 5 steps): 11 s on 4 vCPUs (AMD EPYC).", "r²SCAN single point with band energies, 3 runs (20 atoms, 108 k-points, spin-polarised): from 11 s (bands at 18 k-points) to 19 s (bands at 66 k-points) on 16 vCPUs (AMD EPYC), summing to 46 s.", "Together these used 18 vCPU-minutes."]}}